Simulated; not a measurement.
{"formula": "Ba2YS3", "space_group": "P-3m1", "property": "orbital make-up of the electronic states", "method": {"name": "r²SCAN+rVV10, with Löwdin's projections of the states", "program": "our DFT code", "known_error": "In our tests on 61 crystals, our DFT code and VASP agreed within 0.05 eV on a centre and 1 point on a share nine times in ten, but another choice of orbitals often changes a share by 10 to 60% of itself, and typically moves a centre by 0.1 eV, or by 0.3 for an early metal's d and 0.7 for a metal's p."}, "notes": ["Our DFT code projects the states on free atoms' orbitals, made orthogonal by Löwdin's method, and our own script averages over energy, so counts and shares are approximate.", "A shell's centre is the mean energy of the middle 80% of its filled states, over all its element's atoms, and its marks are the means around their 10% and 90% points. Its count includes its share of the bonds, so a formally empty shell has one too.", "Energies are from the Fermi level, and states are counted down to −17 eV. A shell may have gaps between its marks, so its centre is a mean and needn't be a level. Weight in a distant band can pull a mark far out, and the centre too.", "Densities of states are of both spins, and are converged to about 5%, except beside narrow peaks and in dips. Those at the Fermi level are averaged over about 0.1 eV, so beside a steep edge they take in its tail.", "The rest of the states lies in shells that aren't named, such as most elements' outer s, or in no orbital, as between the atoms. Most metals' empty p shells aren't projected on, so their neighbours' counts and shares take in part of that weight.", "The empty d shell of Ba is projected on for the shares, and not for the counts.", "The d shells of Ba and Y are wide enough to take in part of the neighbours' states, so their weight in the filled states and at the Fermi level can be too high.", "These states are calculated without spin–orbit coupling, which would split Ba 5p."], "structure": {"cell": {"a": 4.206, "c": 10.838}, "sites": [["Ba", "2d", "1/3", "2/3", 0.3232], ["Y", "1a", 0, 0, 0], ["S", "1b", 0, 0, 0.5], ["S", "2d", "1/3", "2/3", 0.8656]], "relaxed_in": "r²SCAN+rVV10", "starting_structure": "a calculated one from the Open Quantum Materials Database"}, "values": {"filled_shells": {"Ba 5p": {"electrons_per_atom": 6.0, "centre_eV": -14.19, "lower_mark_eV": -15.2, "upper_mark_eV": -13.0}, "Y 4d": {"electrons_per_atom": 2.0, "centre_eV": null, "lower_mark_eV": null, "upper_mark_eV": -0.3}, "S 3p": {"electrons_per_atom": 5.2, "centre_eV": -4.21, "lower_mark_eV": -5.4, "upper_mark_eV": -3.3}}, "states_at_the_fermi_level_per_eV_per_atom": 0.27, "mean_states_per_eV_per_atom_in_ranges_from_the_fermi_level": {"−1.5 to 0 eV": 0.11, "−0.3 to 0 eV": 0.24, "0 to 0.3 eV": 0.37, "0 to 1.5 eV": 0.49}, "shares_at_the_fermi_level_percent": {"Y 4d": 45, "Ba 5d": 42, "S 3p": 7, "the rest": 6}, "states_at_the_fermi_level_per_eV_per_atom_of_its_element": {"Ba 5d": 0.34, "Y 4d": 0.73, "S 3p": 0.036}}, "ground_state": {"method": "r²SCAN+rVV10", "program": "our DFT code", "energy_above_hull_meV_per_atom": 35, "magnetic_order": "none"}, "notes_on_the_results": {"notes": ["Part of Y 4d lies far down, among the s bands, which pull its lower mark down to −12.4 eV, and can pull its centre too, which comes out at −4.37 eV, so neither is given as a value.", "Within 1.5 eV of the Fermi level the density of states, per eV and atom and averaged over about 0.1 eV, is highest (0.69) at the upper end of that range. Unaveraged, it is under 0.002, as in a gap or a very light band, from about −2.98 to −0.98 eV."]}, "run_times": {"this_property": ["Our DFT code, r²SCAN+rVV10 single point with density of states, 2 runs (6 atoms, 400 k-points, 1,944-point k-mesh for the density of states): 11 to 21 s each on 16 vCPUs (Intel Xeon).", "Of these, the runs added for the analysis of the shells (methods run: r²SCAN+rVV10) used 5.6 vCPU-minutes.", "Of these, the runs added for the analysis of the Fermi level (methods run: r²SCAN+rVV10) used 2.9 vCPU-minutes.", "A calculation may also rest on runs that weren't added for it."]}}